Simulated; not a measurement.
{"formula": "HfCrC", "space_group": "P-62m", "property": "electric field gradients and quadrupole couplings", "method": {"name": "r²SCAN", "program": "dft", "known_error": "In our tests on 74 crystals, none a known magnet or with a U, 83 quadrupole couplings lay typically 10% from the measured ones, but small ones can be far off, and in four salts with nearly degenerate d orbitals Fe's Mössbauer splittings were mostly 1.6 to 3 times too large."}, "notes": ["The gradients are for atoms at rest. Vzz is the tensor's principal value of largest size. A coupling is the size of eQVzz/h, for the isotope's tabulated quadrupole moment Q (Stone, IAEA, INDC(NDS)-0833, 2021). A site's number counts its element's sites in the structure's order.", "Spin–orbit coupling is left out, which can move the gradients at and beside Hf. In our tests it moved some heavy elements' by next to nothing, and Bi's in Bi₂Se₃ by over half.", "The gradients are those of the magnetic state, whose order, uneven filling of the orbitals or slight distortion can give a site a gradient or an asymmetry that the structure's symmetry forbids. Where it makes a site's atoms differ, the largest is given. An NQR line leaves out the hyperfine field of that order, which would split it.", "The remaining notes are on the crystal's structure and ground state.", "r²SCAN can give a metal moments that are too large, or that the real one lacks, and can choose the wrong order."], "caution": "Some of these results are doubtful; see the notes after them.", "values": {"sites": {"Hf": {"Vzz_1e21_V_per_m2": 0.98, "asymmetry": 0.21, "isotope": "177Hf", "quadrupole_coupling_size_MHz": 79.9, "highest_NQR_line_MHz": 17.0}, "Cr": {"Vzz_1e21_V_per_m2": 1.83, "asymmetry": 0.11, "Vzz_axis": "along c", "isotope": "53Cr", "quadrupole_coupling_size_MHz": 6.63, "highest_NQR_line_MHz": 3.32}, "C1": {"Vzz_1e21_V_per_m2": -0.51, "asymmetry": 0.0}, "C2": {"Vzz_1e21_V_per_m2": -1.54, "asymmetry": 0.0}}}, "structure": {"cell": {"a": 6.16, "c": 3.207}, "sites": [["Hf", "3f", 0.409, 0, 0], ["Cr", "3g", 0.7619, 0, 0.5], ["C", "1a", 0, 0, 0], ["C", "2d", "1/3", "2/3", 0.5]], "relaxed_in": "r²SCAN", "starting_structure": "a guess, made by putting other elements into a known structure and scaling its cell"}, "ground_state": {"method": "r²SCAN", "program": "dft", "energy_above_hull_meV_per_atom": 506, "magnetic_order": "ferromagnetic"}, "notes_on_the_results": {"notes": ["By Löwdin's projections, Cr's d orbitals hold 5.12 electrons, and dxy + dx²−y² − (dxz + dyz)/2 − dz² is 0.00, with z along the axis of Vzz. These counts move charge from anions to cations, so they compare only between sites with like neighbours, and to about 0.03 electron. A positive imbalance makes Vzz more positive, but uneven p orbitals, which aren't counted, often outweigh it.", "At Hf, C1 and C2, a coarser mesh of k-points may change the gradient by up to a quarter, or by 0.04 × 10²¹ V/m² where it is small."]}, "run_times": {"this_property": ["r²SCAN single point with electric field gradients, 2 runs (9 atoms, spin-polarised): 59 s (2,420 k-points) and 78 s (4,225 k-points) on 16 vCPUs (AMD EPYC).", "r²SCAN single point (9 atoms, 960 k-points, spin-polarised): 1.9 min on 4 vCPUs (AMD EPYC).", "Together these used 44 vCPU-minutes."]}}